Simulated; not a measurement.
{"formula": "NiPt5", "space_group": "Cmmm", "property": "altermagnetism and spin splitting", "method": {"name": "r²SCAN", "program": "dft", "known_error": "Its classing of a given order agreed with a second analysis for all 137 antiferromagnets in our tests, so it is as sure as the calculated order and structure."}, "notes": ["The values leave out spin–orbit coupling.", "The remaining notes are on the crystal's structure and ground state.", "r²SCAN can give a metal moments that are too large, or that the real one lacks, and can choose the wrong order."], "caution": "The crystal's structure or ground state is in some doubt; see the notes after the results.", "structure": {"cell": {"a": 2.706, "b": 14.102, "c": 4.699}, "sites": [["Ni", "2a", 0, 0, 0], ["Pt", "2c", 0.5, 0, 0.5], ["Pt", "4i", 0, 0.342, 0], ["Pt", "4j", 0, 0.1655, 0.5]], "relaxed_in": "r²SCAN", "starting_structure": "a calculated one from the Alexandria database"}, "values": {"is_altermagnet": false, "largest_spin_moment_within_a_sphere_μB": 1.2}, "ground_state": {"method": "r²SCAN", "program": "dft", "energy_above_hull_meV_per_atom": 44, "magnetic_order": "antiferromagnetic"}, "notes_on_the_results": {"notes": ["In the calculated order, spins are parallel out to 5.42 Å, and opposed in half of the Ni–Ni pairs at 7.17 Å and in none at 8.12 Å. The real crystal's pattern can be another.", "It isn't an altermagnet, since a translation takes one spin's atoms to the other's, which makes the two spins' bands the same at every k-point. None of the orders that were searched is one.", "The remaining notes are on the crystal's structure and ground state.", "The crystal's relaxation moved far from the starting structure.", "The crystal's relaxation began in space group Amm2 with 6 atoms in the primitive cell, and ended within 0.03 Å of the higher symmetry of space group Cmmm.", "Another structure of this formula, one from Alexandria in space group Cmmm too but with its atoms arranged differently, lies 44 meV per atom below the crystal."]}}